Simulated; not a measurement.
{"formula": "Tb2ReB6", "space_group": "Pbam", "property": "Bader charges", "method": {"name": "r²SCAN, with Bader's analysis of the density", "program": "our DFT code", "known_error": "In our tests on ten compounds of lanthanides with 4f in the core, our DFT code's charge on the lanthanide was 0.03 to 0.08 e higher than VASP's, and no other element's differed by more."}, "notes": ["Sites are numbered by element in the order of the structure's list, and are given only where an element's atoms differ by 0.05 e or more.", "A Bader charge is not an oxidation state: in a salt it's usually smaller, and in an alloy it also counts how the atoms share the space.", "Our own script averages the atoms' charges, and gives any maximum of the density on a bond between two like atoms of a non-metal or metalloid to those atoms.", "Electrons between the atoms, as in an electride, count as an atom's unless the density has a maximum there.", "The values leave out spin–orbit coupling.", "The remaining notes are on the crystal's structure and ground state.", "Tb is calculated as trivalent, with its 4f electrons held in the core, so their moment and levels are left out. Its PAW file is pslibrary's, regenerated with an added f projector that was set by agreement with VASP.", "The ground state's values with spin–orbit coupling are our DFT code's without it, plus the changes that VASP finds in r²SCAN, since our DFT code can't add it with our PAW files that hold 4f electrons in the core."], "values": {"mean_charges_e": {"Tb": 1.6, "Re": 0.25, "B": -0.57}, "charges_of_unlike_sites_e": {"Tb1": 1.5, "Tb2": 1.69, "B1": -0.57, "B2": -0.52, "B3": -0.71, "B4": -0.52, "B5": -0.56, "B6": -0.56}, "mean_basin_volumes_Å3": {"Tb": 13.9, "Re": 15.4, "B": 9.2}}, "structure": {"cell": {"a": 9.19, "b": 11.574, "c": 3.696}, "sites": [["Tb", "4g", 0.0577, 0.1306, 0], ["Tb", "4g", 0.1762, 0.4141, 0], ["Re", "4g", 0.138, 0.6791, 0], ["B", "4h", 0.0171, 0.2884, 0.5], ["B", "4h", 0.0533, 0.5675, 0.5], ["B", "4h", 0.1002, 0.9719, 0.5], ["B", "4h", 0.1306, 0.8137, 0.5], ["B", "4h", 0.2094, 0.2346, 0.5], ["B", "4h", 0.248, 0.5821, 0.5]], "relaxed_in": "r²SCAN", "starting_structure": "a calculated one from the Materials Project"}, "ground_state": {"method": "r²SCAN", "program": "our DFT code", "energy_above_hull_meV_per_atom": 0, "magnetic_order_without_4f_moments": "none"}, "run_times": {"this_property": ["Our DFT code, r²SCAN single point with Bader charges (36 atoms, 216 k-points): 43 s on 16 vCPUs (AMD EPYC)."]}}